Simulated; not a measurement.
{"formula": "Ba3WO6", "space_group": "P2_1/c", "property": "electric field gradients and quadrupole couplings", "method": {"name": "r²SCAN", "program": "dft", "known_error": "In our tests on 74 crystals, 83 quadrupole couplings of various elements lay typically 10% from the measured ones, and within 25% four times in five, though small ones can be far off."}, "notes": ["The gradients are for atoms at rest. Vzz is the tensor's principal value of largest size. A coupling is the size of eQVzz/h, for the isotope's tabulated quadrupole moment Q (Stone, IAEA, INDC(NDS)-0833, 2021). A site's number counts its element's sites in the structure's order.", "Spin–orbit coupling is left out, which can move the gradients at and beside W. In our tests it moved some heavy elements' by next to nothing, and Bi's in Bi₂Se₃ by over half.", "We haven't compared a gradient at W with measurement, so the known error doesn't cover it.", "The remaining notes are on the crystal's structure and ground state.", "In a wide-gap oxide of Ti, V, Nb, Ta, Mo or W, the gap in r²SCAN is typically 0 to 15% below the measured edge of absorption, by our tests."], "caution": "Some of these results are doubtful; see the notes after them.", "structure": {"cell": {"a": 6.153, "b": 6.293, "c": 10.643, "beta": 124.6}, "sites": [["Ba", "2a", 0, 0, 0], ["Ba", "4e", 0.2588, 0.0385, 0.7479], ["W", "2d", 0.5, 0, 0.5], ["O", "4e", 0.2006, 0.0383, 0.2911], ["O", "4e", 0.2904, 0.6759, 0.0413], ["O", "4e", 0.3897, 0.2515, 0.0584]], "relaxed_in": "r²SCAN", "starting_structure": "a calculated one from the Alexandria database"}, "values": {"sites": {"Ba1": {"Vzz_1e21_V_per_m2": 5.41, "asymmetry": 0.56, "isotope": "137Ba", "quadrupole_coupling_size_MHz": 30.9, "highest_NQR_line_MHz": 16.2}, "Ba2": {"Vzz_1e21_V_per_m2": -8.22, "asymmetry": 0.35, "isotope": "137Ba", "quadrupole_coupling_size_MHz": 46.9, "highest_NQR_line_MHz": 23.9}, "W": {"Vzz_1e21_V_per_m2": 3.83, "asymmetry": 0.8}, "O1": {"Vzz_1e21_V_per_m2": -0.87, "asymmetry": 0.5, "Vzz_axis": "at 70° to its shortest bond (to W)", "isotope": "17O", "quadrupole_coupling_size_MHz": 0.54, "highest_NQR_line_MHz": 0.155}, "O2": {"Vzz_1e21_V_per_m2": -0.93, "asymmetry": 0.85, "Vzz_axis": "at 56° to its shortest bond (to W)", "isotope": "17O", "quadrupole_coupling_size_MHz": 0.573, "highest_NQR_line_MHz": 0.155}, "O3": {"Vzz_1e21_V_per_m2": -1.31, "asymmetry": 0.13, "Vzz_axis": "at 80° to its shortest bond (to W)", "isotope": "17O", "quadrupole_coupling_size_MHz": 0.814, "highest_NQR_line_MHz": 0.243}}}, "ground_state": {"method": "r²SCAN", "program": "dft", "energy_above_hull_meV_per_atom": 27, "magnetic_order": "none"}, "notes_on_the_results": {"notes": ["By Löwdin's projections, O1's p orbital along the axis of Vzz holds 1.67 electrons, and the two across it 1.64 each on average; O2's p orbital along the axis of Vzz holds 1.66 electrons, and the two across it 1.65 each on average; O3's p orbital along the axis of Vzz holds 1.67 electrons, and the two across it 1.64 each on average. These counts move charge from anions to cations, so they compare only between sites with like neighbours, and to about 0.03 electron. In our tests an imbalance of under 0.2 electron followed the gradient poorly.", "Where the asymmetry is near 1, Vzz's sign and axis say little.", "The remaining notes are on the crystal's structure and ground state.", "The crystal lies 27 meV per atom above another structure of this formula, one built by analogy with a form of Sr₃WO₆, in space group P1."]}, "run_times": {"this_property": ["r²SCAN single point with electric field gradients (20 atoms, 120 k-points): 9 s on 16 vCPUs (AMD EPYC).", "r²SCAN single point (20 atoms, 120 k-points): 12 s on 16 vCPUs (AMD EPYC).", "Together these used 5.6 vCPU-minutes."]}}